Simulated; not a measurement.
{"formula": "Ca3Mg2Pd4", "space_group": "C2/m", "property": "orbital make-up of the electronic states", "method": {"name": "r²SCAN, with Löwdin's projections of the states", "program": "our DFT code", "known_error": "In our tests on 61 crystals, our DFT code and VASP agreed within 0.05 eV on a centre and 1 point on a share nine times in ten, but another choice of orbitals often changes a share by 10 to 60% of itself, and typically moves a centre by 0.1 eV, or by 0.3 for an early metal's d and 0.7 for a metal's p."}, "notes": ["Our DFT code projects the states on free atoms' orbitals, made orthogonal by Löwdin's method, and our own script averages over energy, so counts and shares are approximate.", "A shell's centre is the mean energy of the middle 80% of its filled states, over all its element's atoms, and its marks are the means around their 10% and 90% points. Its count includes its share of the bonds, so a formally empty shell has one too.", "Energies are from the Fermi level, and states are counted down to −12 eV. A shell may have gaps between its marks, so its centre is a mean and needn't be a level. Weight in a distant band can pull a mark far out, and the centre too.", "Densities of states are of both spins, and are converged to about 5%, except beside narrow peaks and in dips. Those at the Fermi level are averaged over about 0.1 eV, so beside a steep edge they take in its tail.", "The empty d shell of Ca is projected on for the shares, and not for the counts.", "The d shell of Ca is wide enough to take in part of the neighbours' states, so its weight at the Fermi level can be too high."], "caution": "Some of these results are doubtful; see the notes after them.", "structure": {"cell": {"a": 10.393, "b": 4.392, "c": 8.818, "beta": 97.94}, "sites": [["Ca", "2a", 0, 0, 0], ["Ca", "4i", 0.3749, 0, 0.6145], ["Mg", "4i", 0.3213, 0, 0.2148], ["Pd", "4i", 0.0881, 0, 0.631], ["Pd", "4i", 0.2771, 0, 0.9093]], "relaxed_in": "r²SCAN", "starting_structure": "a calculated one from the Alexandria database"}, "values": {"filled_shells": {"Pd 4d": {"electrons_per_atom": 9.7, "centre_eV": -2.96, "lower_mark_eV": -4.0, "upper_mark_eV": -2.0}}, "states_at_the_fermi_level_per_eV_per_atom": 0.42, "mean_states_per_eV_per_atom_in_ranges_from_the_fermi_level": {"−1.5 to 0 eV": 0.32, "−0.3 to 0 eV": 0.37, "0 to 0.3 eV": 0.42, "0 to 1.5 eV": 0.51}, "shares_at_the_fermi_level_percent": {"Ca 3d": 28, "Pd 4d": 16, "the rest": 56}, "states_at_the_fermi_level_per_eV_per_atom_of_its_element": {"Ca 3d": 0.36, "Pd 4d": 0.15}}, "ground_state": {"method": "r²SCAN", "program": "our DFT code", "energy_above_hull_meV_per_atom": 44, "magnetic_order": "none"}, "notes_on_the_results": {"notes": ["Within 1.5 eV of the Fermi level the density of states, per eV and atom and averaged over about 0.1 eV, is highest (0.63) at the upper end of that range. Within 1.5 eV of the Fermi level it is lowest (0.29) at −0.85 eV.", "The rest of the states lies in shells that aren't named, such as most elements' outer s, or in no orbital, as between the atoms. At the Fermi level it is so large that the named shells are a poor description. Most metals' empty p shells aren't projected on, so their neighbours' counts and shares take in part of that weight."]}, "run_times": {"this_property": ["Our DFT code, r²SCAN single point with density of states, 2 runs (9 atoms, 324 k-points, 2,048-point k-mesh for the density of states): 39 to 41 s each on 16 vCPUs (AMD EPYC).", "Of these, the runs added for the analysis of the shells (methods run: r²SCAN) used 10 vCPU-minutes.", "Of these, the runs added for the analysis of the Fermi level (methods run: r²SCAN) used 11 vCPU-minutes.", "A calculation may also rest on runs that weren't added for it."]}}